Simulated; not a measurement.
{"formula": "Zr2Al3", "space_group": "Fdd2", "property": "Bader charges", "method": {"name": "r²SCAN, with Bader's analysis of the density", "program": "our DFT code", "known_error": "In our tests on over 100 crystals, our DFT code's and VASP's mean charges of an element differed by 0.01 e in the median, and by about 0.3 e at most, in perchlorates, where our DFT code's match a calculation with all the electrons."}, "notes": ["Sites are numbered by element in the order of the structure's list, and are given only where an element's atoms differ by 0.05 e or more.", "A Bader charge is not an oxidation state: in a salt it's usually smaller, and in an alloy it also counts how the atoms share the space.", "Our own script averages the atoms' charges, and gives any maximum of the density on a bond between two like atoms of a non-metal or metalloid to those atoms.", "Electrons between the atoms, as in an electride, count as an atom's unless the density has a maximum there."], "structure": {"cell": {"a": 9.589, "b": 13.944, "c": 5.569}, "sites": [["Zr", "16b", 0.0688, 0.1973, 0], ["Al", "8a", 0, 0, 0.1405], ["Al", "16b", 0.069, 0.1156, 0.5077]], "relaxed_in": "r²SCAN", "starting_structure": "a calculated one from the Materials Project"}, "values": {"mean_charges_e": {"Zr": 1.06, "Al": -0.71}, "charges_of_unlike_sites_e": {"Al1": -0.68, "Al2": -0.73}, "mean_basin_volumes_Å3": {"Zr": 17.1, "Al": 19.6}}, "ground_state": {"method": "r²SCAN", "program": "our DFT code", "energy_above_hull_meV_per_atom": 8, "magnetic_order": "none"}, "run_times": {"this_property": ["Our DFT code, r²SCAN single point with Bader charges (10 atoms, 504 k-points): 22 s on 4 vCPUs (AMD EPYC)."]}}